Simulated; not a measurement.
{"formula": "Ba2DySbO6", "space_group": "Fm-3m", "property": "Seebeck coefficient against doping and temperature", "of": {"carriers": "holes"}, "method": {"name": "Boltzmann equation at a constant relaxation time, on r²SCAN's bands with spin–orbit coupling", "program": "VASP 6.6.1 and BoltzTraP2 26.3.1", "known_error": "In our only tests with gaps over 1 eV in r²SCAN, on three oxides and TiCoSb, whose gaps reach 2.2 eV, it fell short of all 14 measured coefficients, typically by a third."}, "notes": ["The bands are VASP's, with its own PAW files, since our DFT code can't give spin–orbit coupling with the PAW files that we made to hold 4f in the core. So their gap without the coupling can differ from the ground state's.", "BoltzTraP2 interpolated the bands from 69 k-points that symmetry leaves distinct, and misses further points near the edges by about 1 meV.", "Each mass is that of one parabolic band with as many holes and the same conductivity or Seebeck coefficient.", "While one sign of carrier conducts, the coefficient depends on how the relaxation time changes with energy, and not on its length. The second set of values has scattering in proportion to the density of states, which in doped crystals missed measurements by more, nearly always falling short, and sometimes had the wrong sign.", "Doping only moves the Fermi level in the static crystal's bands, which is crude at 10²¹ per cm³. Phonon drag and polarons are left out, and whether the crystal can be so doped or so heated isn't calculated.", "The remaining notes are on the crystal's structure and ground state.", "Dy is calculated as trivalent, with its 4f electrons held in the core, so their moment and levels are left out. Its PAW file is pslibrary's, regenerated with an added f projector that was set by agreement with VASP.", "The gap in r²SCAN is usually too narrow, but the 4f levels that are left out, above all Pr's and Tb's, can really lie inside a wide gap, and make the real one narrower still.", "The ground state's values with spin–orbit coupling are our DFT code's without it, plus the changes that VASP finds in r²SCAN, since our DFT code can't add it with our PAW files that hold 4f electrons in the core."], "caution": "Some of these results are doubtful; see the notes after them.", "structure": {"cell": {"a": 8.434}, "sites": [["Ba", "8c", 0.25, 0.25, 0.25], ["Dy", "4a", 0, 0, 0], ["Sb", "4b", 0.5, 0.5, 0.5], ["O", "24e", 0.2639, 0, 0]], "relaxed_in": "r²SCAN", "starting_structure": "a measured one from the Crystallography Open Database"}, "values": {"net_doping_per_cm3": [1e+18, 1e+19, 1e+20, 1e+21], "seebeck_coefficient_microvolt_per_K": {"300 K": [750, 552, 355, 167], "600 K": [817, 619, 421, 224], "900 K": [848, 650, 452, 253]}, "seebeck_coefficient_with_scattering_by_density_of_states_microvolt_per_K": {"300 K": [691, 493, 301, 143], "600 K": [792, 594, 396, 206], "900 K": [829, 630, 432, 235]}, "conductivity_over_relaxation_time_1e18_per_ohm_m_s": {"300 K": [0.013, 0.13, 1.3, 12], "600 K": [0.012, 0.12, 1.2, 12], "900 K": [0.011, 0.11, 1.1, 10]}, "fermi_level_below_the_valence_band_top_eV": {"300 K": [-0.15, -0.1, -0.03, 0.04], "600 K": [-0.37, -0.25, -0.13, 0.0], "900 K": [-0.6, -0.42, -0.24, -0.05]}, "conductivity_mass_in_electron_masses": {"300 K": [2.2, 2.2, 2.2, 2.3], "600 K": [2.4, 2.4, 2.4, 2.4], "900 K": [2.6, 2.6, 2.6, 2.7]}, "seebeck_mass_in_electron_masses": {"300 K": [7.3, 7.3, 7.3, 7.2], "600 K": [6.1, 6.1, 6.1, 5.9], "900 K": [5.2, 5.2, 5.2, 5.0]}, "highest_power_factor_over_relaxation_time_1e10_W_per_m_K2_s": {"300 K": 34, "600 K": 58, "900 K": 67}, "doping_at_that_power_factor_per_cm3": {"300 K": 1e+21, "600 K": 1e+21, "900 K": 1e+21}, "seebeck_coefficient_at_that_power_factor_microvolt_per_K": {"300 K": 167, "600 K": 224, "900 K": 253}, "gap_of_these_bands_eV": 4.65}, "ground_state": {"method": "r²SCAN", "program": "our DFT code", "energy_above_hull_meV_per_atom": 0, "magnetic_order_without_4f_moments": "none"}, "notes_on_the_results": {"notes": ["The bands have a gap of 4.65 eV, against a gap of 4.65 eV without spin–orbit coupling. The 4f electrons of Dy are held in the core. That leaves out their moments, which would scatter the carriers, and their levels, which may lie in the gap and trap them.", "Within 0.3 eV of their top, the valence bands have maxima at Γ (one valley, shared by 2 bands) and at Γ (one valley, 0.02 eV lower).", "The highest power factor is sought among the dopings of 10¹⁷ to 10²¹ per cm³ that give the coefficient the carriers' own sign, and leave the Fermi level within 0.5 eV of the gap. At 300, 600 and 900 K it is still rising at one of those limits."]}, "run_times": {"this_property": ["VASP, r²SCAN single point, 2 runs (10 atoms): 26 s (3×3×3 k-mesh, light settings) and 69 s (5×5×5 k-mesh) on 4 vCPUs (AMD EPYC).", "VASP, r²SCAN single point with band energies (10 atoms, 4×4×4 k-mesh, bands at 34 k-points): 2.4 min on 4 vCPUs (AMD EPYC).", "VASP, r²SCAN+SOC single point with band energies, 3 runs (10 atoms, 4×4×4 k-mesh): from 9.5 min (bands at 10 k-points) to 26 min (bands at 63 k-points) on 4 vCPUs (AMD EPYC), summing to 48 min.", "BoltzTraP2, band interpolation and Boltzmann transport (10 atoms, 24 bands, 69 irreducible k-points): 7 s on 4 vCPUs (AMD EPYC).", "BoltzTraP2, band interpolation and search for valleys (10 atoms, 24 bands, 69 irreducible k-points): 2 s on 4 vCPUs (AMD EPYC).", "Together these used 3.5 vCPU-hours."]}}